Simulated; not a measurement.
{"defect": "interstitial H", "place": "5.0 Å into the amorphous SiO₂ from interface 1, the Si face, (0001), of 4H-SiC under SiO₂", "stack": "SiO₂ on the polar faces of 4H-SiC (model 3)", "series": ["interstitial H in a stack of SiO₂ on the polar faces of 4H-SiC (model 3), by its depth at interface 2, the C face, (000-1), of 4H-SiC under SiO₂"], "model": "The clean cell has 280 atoms and is 11.1 × 11.1 Å in the plane. It repeats 15 Å of 4H-SiC and 12 Å of amorphous SiO₂, with no vacuum. In the plane the 4H-SiC has r²SCAN's lattice constant (a = 3.078 Å). The film is one small, fully bonded network of about 2.2 g/cm³, which stands in for the glass. Interface 1 has 11 Si–O bonds to the film, with one C adatom on a hollow between three Si (the H3 site). Interface 2 has six C–Si and three C–O bonds to the film. The cell is one of 48 networks that were annealed by switching bonds under a model of springs, with eight H atoms on chosen sorts of site. The learned potential PET-MAD relaxed the lowest, and r²SCAN chose among eight for a low energy, a clean gap, a small field in the channel and a usual density. The cell was aged until 47 anneals and pushes with PET-MAD proposed nothing that r²SCAN put 0.01 eV lower. r²SCAN then relaxed its atoms and its period. A real interface has many local structures, and this is only one.", "method": "Plane-wave PAW DFT in our DFT code, with waves that fade out about a cutoff of 510 eV and end at 561, the one k-point (¼, ¼, ¼) and 0.01 eV of Gaussian smearing. The meta-GGA r²SCAN and the screened hybrid HSE06 each relaxed all the atoms, at a fixed lattice. The learned potential PET-MAD, which knows no charge, relaxed 74 starts near this site and proposed 32 forms. Rough neutral single points, and then the relaxed states' orbitals, suggested which charges could be stable with the Fermi level between about -1.8 and 4.5 eV on HSE06's scale below. No charge past ±4 was tried, nor past ±2 in a cell that differs from the clean one only by an O atom or an added H. r²SCAN relaxed the likeliest forms, and some that were built by rule, with the charge +1, 0 or −1. In each charge that it held, it also relaxed any new form among the lowest two that another learned potential found from those forms and 32 or more distortions. That search had two rounds, whose starts and forms are counted together, repeats included. The second had more and other distortions, and handed up to twice as many forms to r²SCAN. HSE06 relaxed the lowest of them and further starts, with the charge +1, 0 or −1. Each charge's lowest state was then solved again, in every functional, with a free spin and a search for lower electronic states. A charge counts only if it stays at the defect. Its periodic images are removed by this study's own solution of Komsa and Pasquarello's model, with a Gaussian charge and a fitted dipole between layers of calculated permittivity, lined up at the far atoms. As a check, HSE06 relaxed each state again in a cell of twice the area, without that search. A layer's band edges are calculated apart, in the same functional on a k-mesh, and lined up by the potential at its inner atoms. They are the bulk material's, and lack a thin layer's confinement, though a monolayer's are those of the lone sheet. A crystal's have r²SCAN's shift from spin–orbit coupling, which nothing else has, and a glass's lie in the tails of its bands. No energy has vibrations or temperature.", "known_errors": "Against 10 measured levels of dangling bonds at Si and SiC under SiO₂, HSE06 was 0.58 eV off on average (28% of the gap). That failed our check, as it did no better between like cases than predicting no change. On Si its +1/0 levels were on average 0.31 eV too low (28%), and its 0/−1 levels 0.13 eV too high (12%). On SiC those of a C adatom over a second-layer C, which may not be the measured centre, were 2.01 eV too high (62%). On the hollow site, which was tried afterwards, its +1/0 level was 0.43 eV too low (13%), and its 0/−1 level 0.92 eV too high (28%). Against 46 measured levels of main-group defects in bulk crystals, placed in the middle of such stacks' channels, HSE06 gave a value for 43, and was 0.13 eV off on average (7% of the gap). That missed our marks, but beat predicting no change between like cases. Against 24 measured levels of transition metals placed likewise, HSE06 was 0.18 eV off on average (13% of the gap). That passed our check. Against 9 measured levels in insulators, which are less surely assigned, HSE06 gave a value for 7, and was 0.54 eV off on average (8% of the insulator's calculated gap), mostly too low. That missed our marks, but beat predicting no change between like cases. Against 36 measured valence offsets at insulators, HSE06 was 0.73 eV off on average (36% of their size), mostly too low. That missed our marks, but beat predicting no change between like cases. HSE06's isotropic hyperfine couplings were a median of 22% from 9 measured ones. That missed our marks, but beat predicting no change between like cases. This stack's HSE06 barrier for holes from 4H-SiC into amorphous SiO₂, at its (0001) face, is 0.30 eV (11%) under the median of 4 laboratories' measurements, which span 1.1 eV. This stack's HSE06 barrier for electrons from the valence edge of 4H-SiC into amorphous SiO₂, at its (0001) face, is 1.05 eV (18%) under one laboratory's measurement. A 4×4 k-mesh moved r²SCAN's formation energies of seven defects by up to 0.03 eV (about 1%) in a stack on Si that is 12 Å wide, and a Si vacancy's by 0.18 eV (about 5%) in one of 11 Å. The search for forms had one round unless the method says two, and it can miss a lower one, above all in a glass. After one round, a harder search put some charge over 0.1 eV lower in r²SCAN in 18 of 70 random defects, by 0.55 eV on average (19% of those formation energies) and up to 1.3. After two, a third round did so in 8 of 50 others, by 0.47 eV on average (23% of those formation energies) and up to 1.0. A state with fewer than two unpaired electrons had our DFT code's light search for lower electronic states, and its standard one lowered none of 180 such states. In 139 defects, VASP's r²SCAN levels on the same structures differed by 0.02 eV on average (0.8% of the first layer's HSE06 gap).", "notes": ["In charge 0 the atoms ended in different forms in HSE06 and r²SCAN, so part of their difference is one of structure.", "The defect may have further levels in its own layer's wider gap, since a charge whose orbital lies in the bands of 4H-SiC can't be kept on it here."], "conventions": "Edges, levels and orbitals count from each functional's own valence edge of 4H-SiC, where that layer comes nearest to the defect. A formation energy has the Fermi level there, and exchanges atoms with H₂ molecules. Atoms keep their numbers in the clean stack. The near atoms' places count from the defect's centre, with z across the layers. Each is at its periodic image nearest that, so a bond may cross the cell's edge. An IAO charge is an atom's charge in our DFT code's intrinsic atomic orbitals. A distortion includes any shift of whole layers against each other, which so small a cell can exaggerate.", "band_edges_eV": {"HSE06": {"4H-SiC": {"valence": 0.0, "conduction": 3.13}, "amorphous SiO₂": {"valence": -2.66, "conduction": 4.81}}, "HISS": {"4H-SiC": {"valence": 0.0, "conduction": 3.67}, "amorphous SiO₂": {"valence": -3.02, "conduction": 5.52}}, "TASK": {"4H-SiC": {"valence": 0.0, "conduction": 2.96}, "amorphous SiO₂": {"valence": -2.47, "conduction": 6.02}}, "r²SCAN": {"4H-SiC": {"valence": 0.0, "conduction": 2.6}, "amorphous SiO₂": {"valence": -2.22, "conduction": 4.14}}, "G₀W₀ from HSE06, in the bulk crystal, on HSE06's scale, with no like correction to the defect's levels": {"known_error": "G₀W₀'s edges aren't shown to be better than the hybrids'. It has no vertex terms or vibrations, its gap of Si is 1.41 eV, or 26% over the 1.12 measured at room temperature, and a start from r²SCAN made seven crystals' gaps 6 to 15% narrower.", "4H-SiC": {"valence": -0.68, "conduction": 3.01}}}, "lowest held charges as the Fermi level rises through the gap of 4H-SiC": {"HSE06": ["+1", "−1"], "HISS": ["+1", "−1"], "TASK": ["+1", "−1"], "r²SCAN": ["+1", "−1"]}, "charge_transition_levels": [{"charges": "+1/0", "eV": {"HSE06": 2.64, "HISS": 2.93, "TASK": 1.98, "r²SCAN": 2.13}, "against 4H-SiC": {"in the gap": ["HSE06", "HISS", "TASK", "r²SCAN"]}, "in_HSE06": {"both_charges_can_be_the_lowest": false, "mass_weighted_distortion_angstrom_root_u": 3.6, "note": "The two charges differ in their bonds, so the distortion and any relaxation energy include that rebonding, which may have a barrier.", "from the edges of 4H-SiC, eV": {"over_valence": 2.64, "under_conduction": 0.49}, "from the edges of amorphous SiO₂, eV": {"over_valence": 5.31, "under_conduction": 2.16}, "eV in a cell of twice the area": 2.61}}, {"charges": "+1/−1", "eV": {"HSE06": 2.06, "HISS": 2.41, "TASK": 1.64, "r²SCAN": 1.57}, "against 4H-SiC": {"in the gap": ["HSE06", "HISS", "TASK", "r²SCAN"]}, "in_HSE06": {"both_charges_can_be_the_lowest": true, "note": "The two charges differ in their bonds, so the distortion and any relaxation energy include that rebonding, which may have a barrier.", "from the edges of 4H-SiC, eV": {"over_valence": 2.06, "under_conduction": 1.07}, "from the edges of amorphous SiO₂, eV": {"over_valence": 4.73, "under_conduction": 2.74}, "eV in a cell of twice the area": 2.02}}, {"charges": "0/−1", "eV": {"HSE06": 1.48, "HISS": 1.9, "TASK": 1.3, "r²SCAN": 1.01}, "against 4H-SiC": {"in the gap": ["HSE06", "HISS", "TASK", "r²SCAN"]}, "in_HSE06": {"both_charges_can_be_the_lowest": false, "note": "The two charges differ in their bonds, so the distortion and any relaxation energy include that rebonding, which may have a barrier.", "from the edges of 4H-SiC, eV": {"over_valence": 1.48, "under_conduction": 1.65}, "from the edges of amorphous SiO₂, eV": {"over_valence": 4.15, "under_conduction": 3.32}, "eV in a cell of twice the area": 1.43}}], "U = E(q+1) + E(q−1) − 2E(q), in eV, by q": {"0": {"HSE06": -1.16, "HISS": -1.03, "TASK": -0.68, "r²SCAN": -1.12}}, "charge_states": [{"charge": "+1", "formation_energy_eV": {"HSE06": -0.35, "HISS": -0.65, "r²SCAN": 0.12}, "in_HSE06": {"net_spin_moment_mu_B": 0, "atoms": [{"atom": "H281", "bonds_angstrom": {"O249": 0.993}, "iao_charge": 0.43}], "new_bonds_angstrom": {"O249–H281": 0.99}, "largest_move_of_a_host_atom_angstrom": {"within 5 Å": 0.21, "beyond": 0.06}, "included_correction_for_periodic_images_eV": 0.18, "near_atoms_angstrom": {"H281": [-2.49, 1.16, -0.62], "O227": [2.01, -2.06, -0.16], "O250": [0.14, 2.96, 0.16], "O249": [-2.28, 1.91, 0.0], "O246": [-0.33, -3.04, 0.4], "O279": [-2.22, 0.31, -2.24], "O252": [1.19, 1.98, 2.42], "Si195": [-1.19, 3.09, -0.7], "O230": [-2.65, -1.9, 0.93], "O277": [-0.97, 2.58, -2.17], "Si193": [0.19, 3.05, 1.78], "O234": [-2.85, 0.39, 2.13], "Si209": [1.13, -3.44, -0.14], "Si213": [-2.63, 1.91, 1.73], "O237": [0.27, -0.1, 3.7], "Si203": [-1.36, 1.38, -3.18], "O219": [3.79, 0.09, 0.29]}}, "change of HSE06's formation energy in a cell of twice the area, eV": 0.03, "higher_forms_without_the_electronic_search": {"r²SCAN": [{"eV_higher": 0.35, "net_spin_moment_mu_B": 0, "new_bonds_angstrom": {"O270–H281": 1.0}}, {"eV_higher": 0.47, "net_spin_moment_mu_B": 0, "new_bonds_angstrom": {"O262–H281": 1.01}}, {"eV_higher": 0.56, "net_spin_moment_mu_B": 0, "new_bonds_angstrom": {"O237–H281": 0.97}}, {"eV_higher": 0.9, "net_spin_moment_mu_B": 0, "new_bonds_angstrom": {"Si212–O280": 1.85, "O270–H281": 0.96}, "broken_bonds_angstrom": {"Si212–O270": 2.65}}]}}, {"charge": "0", "formation_energy_eV": {"HSE06": 2.29, "HISS": 2.28, "r²SCAN": 2.26}, "in_HSE06": {"net_spin_moment_mu_B": 1, "atoms": [{"atom": "H281", "bonds_angstrom": {}, "iao_charge": 0.01}], "largest_move_of_a_host_atom_angstrom": {"within 5 Å": 0.02, "beyond": 0.02}, "hirshfeld_spins": {"H281": 0.87}, "hyperfine_couplings_MHz": [{"atom": "H281", "isotope": "H-1", "isotropic": 1457.2, "principal_values": [1456.6, 1457.0, 1457.9]}, {"atom": "O227", "isotope": "O-17", "isotropic": -6.0, "principal_values": [-8.4, -4.8, -4.7]}, {"atom": "O250", "isotope": "O-17", "isotropic": -3.5, "principal_values": [-6.2, -2.1, -2.1]}, {"atom": "Si195", "isotope": "Si-29", "isotropic": 0.4, "principal_values": [-0.4, 0.8, 0.8]}], "localised_orbitals": [{"eV": -1.98, "spin": "up", "filling": 1.0, "share_on_the_near_atoms": 0.36, "largest_shares": {"H281": 0.32}}, {"eV": -1.97, "spin": "up", "filling": 1.0, "share_on_the_near_atoms": 0.43, "largest_shares": {"H281": 0.39}}], "included_correction_for_periodic_images_eV": 0.0, "near_atoms_angstrom": {"H281": [0.0, 0.0, 0.0], "O227": [2.02, -2.07, -0.14], "O250": [0.07, 2.99, 0.2], "O246": [-0.32, -3.02, 0.42], "O249": [-2.39, 2.06, 0.1], "O279": [-2.2, 0.24, -2.32], "O230": [-2.62, -1.85, 0.93], "Si195": [-1.32, 3.04, -0.63], "O252": [1.19, 2.02, 2.43], "O277": [-1.01, 2.57, -2.12], "Si193": [0.13, 3.06, 1.81], "Si209": [1.13, -3.44, -0.13], "O234": [-2.91, 0.45, 2.16], "Si203": [-1.38, 1.39, -3.14], "O237": [0.26, -0.08, 3.7], "Si213": [-2.64, 1.98, 1.71], "O219": [3.76, 0.12, 0.26]}}, "change of HSE06's formation energy in a cell of twice the area, eV": 0.0, "higher_forms_without_the_electronic_search": {"r²SCAN": [{"eV_higher": 0.08, "net_spin_moment_mu_B": 1}]}}, {"charge": "−1", "formation_energy_eV": {"HSE06": 3.78, "HISS": 4.18, "r²SCAN": 3.27}, "in_HSE06": {"net_spin_moment_mu_B": 0, "atoms": [{"atom": "H281", "bonds_angstrom": {"Si218": 1.483}, "iao_charge": -0.21}], "new_bonds_angstrom": {"Si218–H281": 1.48}, "largest_move_of_a_host_atom_angstrom": {"within 5 Å": 0.69, "beyond": 0.47}, "localised_orbitals": [{"eV": -0.11, "spin": "both", "filling": 1.0, "share_on_the_near_atoms": 0.94, "largest_shares": {"H281": 0.39, "O227": 0.24, "O219": 0.18}}], "included_correction_for_periodic_images_eV": 0.19, "near_atoms_angstrom": {"H281": [1.89, -0.51, 0.28], "O250": [-0.02, 3.17, 0.33], "O249": [-2.4, 2.1, 0.16], "O279": [-2.18, 0.27, -2.33], "O246": [-0.37, -3.23, 0.39], "O252": [1.16, 1.93, 2.4], "O230": [-2.56, -1.87, 1.03], "Si218": [3.13, -1.31, 0.21], "O277": [-0.98, 2.58, -2.04], "Si195": [-1.37, 3.11, -0.58], "O227": [2.18, -2.72, -0.08], "Si193": [0.06, 3.01, 1.93], "Si203": [-1.36, 1.44, -3.11], "O237": [0.28, -0.14, 3.71], "O234": [-3.01, 0.44, 2.21], "Si213": [-2.69, 1.96, 1.76], "Si209": [1.07, -3.82, -0.1], "O219": [4.03, 0.14, 0.44]}}, "change of HSE06's formation energy in a cell of twice the area, eV": -0.05, "higher_forms_without_the_electronic_search": {"r²SCAN": [{"eV_higher": 0.46, "net_spin_moment_mu_B": 0, "new_bonds_angstrom": {"Si205–H281": 1.5}}, {"eV_higher": 0.61, "net_spin_moment_mu_B": 0, "new_bonds_angstrom": {"Si204–H281": 1.53}}, {"eV_higher": 0.64, "net_spin_moment_mu_B": 0, "new_bonds_angstrom": {"Si209–H281": 1.52}}]}}], "agreement_of_the_functionals": {"formation_energies_of_one_sign": "2 of 3"}, "run_times": ["r²SCAN relaxation in our DFT code, 29 runs (280 to 281 atoms): 40 to 1,385 s each on 16 vCPUs (AMD EPYC, AMD EPYC 9755, Intel Xeon, Intel Xeon 6975P-C).", "search of the defect's forms with the learned potential PET-MAD, 2 runs (281 atoms): 589 to 644 s each on 16 vCPUs (AMD EPYC).", "r²SCAN single point with a search for lower states in our DFT code, 4 runs (280 to 281 atoms): 90 to 370 s each on 16 vCPUs (AMD EPYC, Intel Xeon).", "r²SCAN rough single points on the proposed forms in our DFT code, 7 runs (281 atoms): 83 to 172 s each on 16 vCPUs (AMD EPYC, Intel Xeon, Intel Xeon 6975P-C).", "r²SCAN relaxation in our DFT code, 2 runs (281 atoms): 17 to 20 s each on one H100.", "relaxations with a learned potential, and not DFT, 6 runs (281 atoms): 7 to 18 s each on one shared H100.", "HSE06 relaxation in our DFT code, 4 runs (280 to 281 atoms): 263 to 1,838 s each on 16 vCPUs (AMD EPYC, Intel Xeon, Intel Xeon 6975P-C).", "HSE06 single point with a search for lower states in our DFT code (280 atoms): 31 s on one H200.", "HSE06 single point with a search for lower states in our DFT code, 3 runs (281 atoms): 518 to 1,529 s each on 32 vCPUs (AMD EPYC, Intel Xeon).", "HISS single point with a search for lower states in our DFT code, 3 runs (281 atoms): 45 to 46 s each on one H100.", "HISS single point with a search for lower states in our DFT code (280 atoms): 70 s on one H200.", "TASK single point with a search for lower states in our DFT code, 4 runs (280 to 281 atoms): 89 to 261 s each on 16 vCPUs (AMD EPYC, AMD EPYC 9755, Intel Xeon).", "HSE06 relaxation in our DFT code (560 atoms): 70 s on one H200.", "HSE06 relaxation in our DFT code, 3 runs (561 atoms): 36 to 62 s each on one H100."]}